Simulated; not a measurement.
{"formula": "SrFeOSe", "space_group": "Cmc2_1", "property": "magnetic ordering temperature, exchange couplings and magnons", "method": {"name": "r²SCAN fit to collinear orders' energies, with a classical Monte Carlo", "program": "The DFT code and UppASD 6.0.2", "known_error": "On insulators in our tests, it came within a quarter of the measured ordering temperature for 8 of 17, and was mostly too high."}, "notes": ["The couplings are from the energies of collinear orders, with the relaxed crystal held. 17 runs were made, in cells of up to 32 atoms. The k-meshes have 18 to 72 points.", "The magnons are from linear spin-wave theory without anisotropy.", "The Curie–Weiss temperature is much rougher than an ordering temperature, and can have the wrong sign where couplings compete.", "A coupling's neighbours are the number of such pairs that an atom of its first site has, on average.", "With the same couplings, quantum spins S would have mean-field and Curie–Weiss temperatures (S + 1)/S times as large as these classical ones.", "For Cr, Mn, Fe and Ni, r²SCAN's couplings are about 1.2 to 2.2 times too strong (judging by Alaei et al., arXiv:2504.15764). Classical spins order too low, which partly hides that in the temperature.", "The remaining notes are on the crystal's structure and ground state.", "r²SCAN can choose the wrong magnetic order, or give one to a crystal that really has none.", "r²SCAN puts the magnetic metals Cr, Fe and Co too low in energy beside many of their compounds, so this crystal's energy above the hull may be too high."], "caution": "The crystal's structure or ground state is in some doubt; see the notes after the results.", "values": {"neel_temperature_K": 221, "mean_field_temperature_K": 572, "curie_weiss_temperature_K": -445, "model_keeps_the_order": true, "magnon_bandwidth_meV": 82, "fastest_magnon_speed_km_per_s": 30, "slowest_magnon_speed_km_per_s": 7.0, "mean_spins_with_what_they_induce_μB": {"Fe": 4.0}, "chief_couplings": [{"pair": "Fe–Fe", "distance_Å": 3.32, "neighbours": 2, "spins": "opposed", "J_meV": -65.0}, {"pair": "Fe–Fe", "distance_Å": 4.15, "neighbours": 2, "spins": "parallel", "J_meV": 8.6}, {"pair": "Fe–Fe", "distance_Å": 6.15, "neighbours": 2, "spins": "parallel", "J_meV": -0.41}, {"pair": "Fe–Fe", "distance_Å": 6.47, "neighbours": 4, "spins": "opposed", "J_meV": -0.38}]}, "structure": {"cell": {"a": 4.148, "b": 13.103, "c": 6.147}, "sites": [["Sr", "4a", 0, 0.1618, 0], ["Fe", "4a", 0, 0.4524, 0.1195], ["O", "4a", 0, 0.4353, 0.4264], ["Se", "4a", 0, 0.1514, 0.5003]], "relaxed_in": "r²SCAN", "starting_structure": "a calculated one from the Open Quantum Materials Database"}, "ground_state": {"method": "r²SCAN", "program": "dft", "energy_above_hull_meV_per_atom": 77, "magnetic_order": "antiferromagnetic"}, "notes_on_the_results": {"notes": ["They are fitted to E = −Σ J e·e over pairs of unit vectors, so a positive J favours parallel spins. There are 7 couplings, out to 7.4 Å, which take in those of longer bonds. Of the couplings, 3 are too small to tell from none, and taken as none. The fit misses the energies by 0.29 meV per spin, where those energies span 150 meV per spin.", "All of one atom's couplings add up to: Fe +148 meV. In such a sum each counts as positive where it favours this order. In the model, parallel spins lie 131 meV per spin above this order, with the structure held.", "In the model this order is stable against every small turn, so no spiral, canting or other order lies lower.", "The remaining notes are on the crystal's structure and ground state.", "Without a U, the gap in r²SCAN of a compound with moments on an open d shell can be several times too narrow."]}, "run_times": {"this_property": ["r²SCAN single point, 13 runs (spin-polarised): from 16 s (8 atoms, 72 k-points) to 34 s (16 atoms, 30 k-points) on 4 vCPUs (AMD EPYC), summing to 4.9 min.", "r²SCAN single point, 4 runs (spin-polarised): from 13 s (16 atoms, 30 k-points) to 18 s (32 atoms, 18 k-points) on 16 vCPUs (AMD EPYC), summing to 63 s.", "UppASD, classical Heisenberg Monte Carlo temperature scan with the model's ground state and spin waves (2 spins and 10 couplings per cell, supercells of some thousands of spins): 25 s on 16 vCPUs (AMD EPYC).", "Together these used 43 vCPU-minutes."]}}